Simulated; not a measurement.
{"formula": "KPaTe2", "space_group": "R-3m", "property": "plasma frequency and Fermi velocity", "method": {"name": "r²SCAN+rVV10", "program": "The DFT code and BoltzTraP2 26.3.1", "known_error": "In our tests on 28 metals, its plasma frequencies missed the measured ones by 13% in the median and were mostly too high, most of all in the magnets Fe and FeSn, at 1.7 and 2.6 times the measured."}, "notes": ["BoltzTraP2 interpolated the bands from 583 irreducible k-points. The sums over the Fermi surface are at 300 K, without spin–orbit coupling. The plasma frequency is Drude's, unscreened. All electrons are taken to have one mean free path λ, which isn't calculated. Correlations that make electrons heavier are left out.", "In reality an actinide's 5f bands are much changed by spin–orbit coupling and by correlation, which are left out, so these figures are only a rough guide wherever those bands reach the Fermi level.", "These are the figures of the magnetic order that is given, and can change much with that order.", "The remaining notes are on the crystal's structure and ground state.", "Few compounds of Pa have been made, so a missing competing phase is likelier than usual.", "A partly filled 5f shell has several states in r²SCAN, and a calculation can end in one that is up to 0.1 eV per atom above the lowest, with another gap and another ranking of the magnetic orders. In our tests, r²SCAN's volumes for metals with moments on uranium, plutonium or americium ran from 6% too small to 15% too large.", "The ground state's moments on protactinium are the spins alone, without the orbital moments that spin–orbit coupling brings. The real moments on protactinium, and their order, may be quite different, and in many such metals they vanish.", "DFT can miss strong correlation in the 5f bands of protactinium, so the real states at the Fermi level may be quite different.", "r²SCAN+rVV10 can give a metal moments that are too large, or that the real one lacks, and can choose the wrong order."], "caution": "Some of these results are doubtful; see the notes after them.", "structure": {"cell": {"a": 4.411, "c": 25.078}, "sites": [["K", "3a", 0, 0, 0], ["Pa", "3b", 0, 0, 0.5], ["Te", "6c", 0, 0, 0.2402]], "relaxed_in": "r²SCAN+rVV10", "starting_structure": "a calculated one from the Open Quantum Materials Database"}, "values": {"plasma_frequency_eV": 1.24, "rms_fermi_velocity_1e5_m_per_s": 2.35, "resistivity_times_mean_free_path_1e-16_ohm_m2": 77.2, "lowest_plasma_frequency_eV": 0.15, "highest_plasma_frequency_eV": 1.51, "resistivity_times_mean_free_path_along_best_axis_1e-16_ohm_m2": 51.8, "resistivity_times_mean_free_path_along_worst_axis_1e-16_ohm_m2": null}, "ground_state": {"method": "r²SCAN+rVV10", "program": "dft", "energy_above_hull_meV_per_atom": 17, "magnetic_order": "antiferromagnetic", "kind_of_order_is_decided_in_this_method": false}, "notes_on_the_results": {"notes": ["The plasma frequency is 1.51 eV in the ab plane and 0.15 along c, with a root mean square of 1.24. On their own k-mesh, these sums have 0.37 states per eV and atom at the Fermi level.", "The resistivity times λ is 51.8 × 10⁻¹⁶ Ω m² in the ab plane and 4400 along c, with a harmonic mean of 77.2. A product of over 999 isn't given as a value, since it is only rough, and the k-mesh's noise can make it far too low.", "A plasma frequency under 0.2 eV may be mostly the k-mesh's noise.", "The remaining notes are on the crystal's structure and ground state.", "The magnetic order is undecided, since the lowest states are too close to rank with confidence.", "A distortion to a lower symmetry strains the crystal by up to 2.2%, which is averaged out in the structure that is given.", "Spin–orbit coupling takes the ground state's density of states at the Fermi level from 0.39 to 0.49 per eV per atom."]}, "run_times": {"this_property": ["r²SCAN+rVV10 single point with band energies, 5 runs (8 atoms, 363 k-points, spin-polarised): from 30 s (bands at 85 k-points) to 58 s (bands at 320 k-points) on 16 vCPUs (Intel Xeon), summing to 3.9 min.", "BoltzTraP2, band interpolation and Boltzmann transport, 3 runs (8 atoms, 10 bands): from 3 s (85 irreducible k-points) to 4 s (583 irreducible k-points) on 4 vCPUs (Intel Xeon), summing to 10 s.", "Together these used 63 vCPU-minutes."]}}